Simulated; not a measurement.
{"formula": "MgGeN2", "space_group": "Pna2_1", "property": "point defect", "of": {"defect": "N vacancy", "site": ["N", "4a", 0.1006, 0.1439, 0.406]}, "method": {"name": "HSE06 supercell at one k-point, with the atoms held where r²SCAN left them after a search in PBEsol, and corrected for its size", "program": "VASP 6.6.1, with our DFT code for the band gap and the permittivities, and pydefect 0.10.1 for the correction", "known_error": "Seven anion vacancies' levels were 0.5 eV from measured ones on average."}, "notes": ["Charges from +3 to −1 were calculated, in a supercell of 64 atoms whose images lie 10.0 Å apart. There, at one mean-value k-point, away from Γ, VASP relaxed twelve defect structures with PBEsol, and then, with r²SCAN, the best at each charge that the defect held. A relaxation stops, often at its first step in the second functional, once it is predicted to gain under 4 meV more in the first or 8 meV in the second, and that gain is counted. One that runs out of steps may have up to 50 meV left. The size correction (after Kumagai and Oba) uses a static permittivity of 8.0 to 9.4 by axis. Of two sites it is on the one that is lowest at a charge of +3, by 0.28 eV in PBEsol. Its other charges were started only there, and on another site its levels may differ.", "The remaining notes are on the crystal's structure and ground state.", "The gap in r²SCAN is typically 20 to 30% too narrow, by our tests."], "caution": "Some of these results are doubtful; see the notes after them.", "structure": {"cell": {"a": 5.497, "b": 6.606, "c": 5.171}, "sites": [["Mg", "4a", 0.0849, 0.1234, 0], ["Ge", "4a", 0.0736, 0.6258, 0.0078], ["N", "4a", 0.0598, 0.6066, 0.3673], ["N", "4a", 0.1006, 0.1439, 0.406]], "relaxed_in": "r²SCAN", "starting_structure": "a calculated one from the Materials Project"}, "values": {"host_band_gap_eV": 4.14, "stable_charges": [3, 2, 1, 0, -1], "transition_levels": [{"charges": "+3/+2", "above_valence_band_eV": 0.5, "below_conduction_band_eV": 3.64}, {"charges": "+2/+1", "above_valence_band_eV": 0.5, "below_conduction_band_eV": 3.64}, {"charges": "+1/0", "above_valence_band_eV": 2.81, "below_conduction_band_eV": 1.33}, {"charges": "0/-1", "above_valence_band_eV": 3.32, "below_conduction_band_eV": 0.82}]}, "ground_state": {"method": "r²SCAN", "program": "our DFT code", "energy_above_hull_meV_per_atom": 0, "magnetic_order": "none"}, "notes_on_the_results": {"notes": ["VASP then ran HSE06 on five of the defect's structures and on the perfect cell, with the atoms held. Those are the states that were stable in r²SCAN or might become so, and the hybrid hasn't tested any other charge. The valence-band top is the perfect cell's highest level, moved by r²SCAN's step from its k-point to the true top, and the gap of 4.1 eV is HSE06's by our DFT code.", "As the Fermi level rises through the gap, the defect's charge goes from +3 to +2, then +1, then 0, then −1. (+3/+2) lies 0.50 eV above the valence-band top and 3.64 eV below the conduction-band bottom. (+2/+1) lies 0.50 eV above the valence-band top and 3.64 eV below the conduction-band bottom. (+1/0) lies 2.81 eV above the valence-band top and 1.33 eV below the conduction-band bottom. (0/−1) lies 3.32 eV above the valence-band top and 0.82 eV below the conduction-band bottom.", "Counting from the valence-band top, the study from r²SCAN's energies, in the same gap, has (+3/+2) at 0.42 eV; (+2/+1) at 0.52 eV; (+1/0) at 2.77 eV; (0/−1) at 3.34 eV.", "At a charge of +3, its 2 nearest Ge (at first 1.87 Å away) move about 0.4 Å outwards, and its 2 nearest Mg (at first 2.10 Å away) move about 0.4 Å outwards. At a charge of +2, with one unpaired electron and 76% of the atoms' spin on two Ge and five N, its 2 nearest Ge (at first 1.87 Å away) move about 0.15 Å outwards, and its 2 nearest Mg (at first 2.10 Å away) move by 0.2 to 0.4 Å outwards. At a charge of +1, its 2 nearest Ge (at first 1.87 Å away) move about 0.05 Å inwards, and its 2 nearest Mg (at first 2.10 Å away) move about 0.15 Å outwards. At a charge of 0, with one unpaired electron and 74% of the atoms' spin on two Ge and two N, its 2 nearest Ge (at first 1.87 Å away) move about 0.05 Å inwards, and its 2 nearest Mg (at first 2.10 Å away) move about 0.05 Å outwards. At a charge of −1, its 2 nearest Ge (at first 1.87 Å away) move about 0.1 Å inwards, and its 2 nearest Mg (at first 2.10 Å away) move about 0.1 Å inwards.", "The charge +2 is stable by only 0.01 eV, which is within this method's error, so it may not be stable at all. HSE06 often makes so wide a gap too narrow, by a few tenths of an eV or, in the widest, by over 2 eV, so levels may lie further from one edge or both than is given, and one just inside the true gap may be missed.", "The remaining notes are on the crystal's structure and ground state.", "An estimate puts this formula's other structure higher. It rests on a stored DFT result in our DFT code's r²SCAN+rVV10, shifted by a fit to the scale of our DFT code's r²SCAN. Only the shift depends on a structure that a learned potential relaxed."]}, "run_times": {"this_property": ["Our DFT code, r²SCAN single point (16 atoms, 54 k-points): 16 s on 4 vCPUs (AMD EPYC).", "Our DFT code, HSE06 single point with band energies (16 atoms, 36 k-points, bands at 1 k-point): 32 s on 16 vCPUs (Intel Xeon).", "Our DFT code, r²SCAN single point with band energies (16 atoms, 108 k-points, bands at 4 k-points): 24 s on 4 vCPUs (AMD EPYC).", "Our DFT code, r²SCAN DFPT Γ-point phonons, permittivity and Born charges with their ground state (16 atoms, 54 k-points, 54-point k-mesh for the density and further k-points of its own for the field's response): 37 s on 16 vCPUs (AMD EPYC).", "pydefect, finite-size charge corrections, 17 runs: 2 to 3 s each on 4 vCPUs, summing to 38 s.", "Its runs, timed or not, include those on the perfect crystal, and the semilocal search for the defect's structures."]}}